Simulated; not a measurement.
{"material": "monolayer ZrSe₃ on Pt₃Sn(111)", "family": "contacts to monolayer semiconductors", "design": {"channel": "ZrSe3", "contact": "Pt3Sn", "face": null}, "system": "monolayer ZrSe₃ on Pt₃Sn(111)", "channel": "ZrSe₃", "contact": "Pt₃Sn", "contact_structure": "L1₂", "contact_face": "(111)", "method": "One unstrained sheet on a slab of the contact, relaxed in r²SCAN+rVV10 by our DFT code, with 0.1 eV of Gaussian smearing, from a structure that the learned potential PET-MAD had chosen and relaxed. The free sheet's HSE06 band edges, with spin–orbit shifts from r²SCAN in VASP, are placed by the electrostatic potential at the sheet's innermost atoms. The values are the cells' weighted mean.", "check_against_measurements": {"summary": "Against published spectra of 18 monolayers on clean conductors (such as those of Bruix et al.), hole barriers were 0.20 eV off (root mean square, and 0.64 at worst), and the change from one channel to another 0.13 eV off, while three monolayer transistors' electron barriers (Xing et al. and Liu et al.) were 0.16 to 0.63 eV under the calculated ones. The change from one contact to another is much less sure: in those spectra it was 0.23 eV off, no better than predicting no change (0.20), and in devices, mostly of thicker flakes that were calculated as one sheet, it was 0.34 eV off against 0.42, a gain that rests on one laboratory's series, with only 5 of 14 large calculated changes measured at half their size or more. One more measured contact gave no result, as its relaxation didn't settle. A later comparison, with one spectrum each of MoSSe, WSSe, PtTe₂, phosphorene, arsenene and PbI₂ (such as that of Sakano et al.), was worse: their hole barriers were 0.38 eV off (0.73 for phosphorene), and a change of channel 0.41 eV, against 0.73 for predicting none. Beyond those, only the dichalcogenides of Mo and W, PtSe₂, InSe and GaSe were compared. The other properties, the metallic compounds and most of the other contacts weren't.", "properties": {"electron barrier": {"bar": "missed, with an error of 0.23 eV in a change of contact in spectra, against 0.20 for predicting no change, though it met the bar in devices and, over all the spectra, for a change of channel", "least_change_taken_as_resolved": "0.45 eV"}, "hole barrier": {"bar": "missed, with an error of 0.23 eV in a change of contact in spectra, against 0.20 for predicting no change, though it met the bar in devices and, over all the spectra, for a change of channel", "least_change_taken_as_resolved": "0.45 eV"}}, "failed": {"a barrier's change between two contacts, against spectra": "an error in a change of 0.23 eV, against a bar of 0.40 and 0.20 for predicting no change, though it beat that against devices"}}, "limits": "This is an ideal, clean and static contact to an undoped sheet, unlike a metal that is evaporated straight onto one. The free sheet's edges are moved rigidly, which leaves out the contact's screening of the gap and the mixing of their states. Barriers read from transistors can be far lower. Only pure Fe, Co and Ni have spin, and no charge density wave is looked for, though a contact's free top layer can relax into one. The sheet can shift one thin slab's work function by up to about 0.3 eV.", "caution": "Some of these results are doubtful; see the notes after them.", "definitions": "The electron barrier is the sheet's conduction edge less the Fermi level, and the hole barrier the Fermi level less its valence edge. The spacing is between the two facing planes of atoms. The work of separation parts the two without letting either relax.", "free_sheet": {"structure": "ZrSe₃ type", "lattice_A": [3.761, 5.448], "ionisation_energy_eV": 5.752, "electron_affinity_eV": 4.528}, "values": {"electron_barrier_eV": 0.3, "hole_barrier_eV": 0.924, "work_function_of_slab_underside_eV": 5.027, "vacuum_level_change_on_adding_sheet_eV": -0.084, "rigid_work_of_separation_J_per_m2": 1.296, "spacing_between_outer_planes_A": 2.622}, "cells": [{"contact_thickness": "4 planes", "contact_strains": [-0.0392, -0.0426], "area_A2": 102.46, "weight": 0.5, "values": {"electron_barrier_eV": 0.301, "hole_barrier_eV": 0.922, "work_function_of_slab_underside_eV": 5.033, "vacuum_level_change_on_adding_sheet_eV": -0.09, "rigid_work_of_separation_J_per_m2": 1.308, "spacing_between_outer_planes_A": 2.621}, "largest_force_eV_per_A": 0.013, "structure_from_learned_potential": {"cell_A": [[0.0, 5.448, 0.0], [-18.805, 0.0, 0.0], [0.0, 0.0, 30.694]], "symbols": ["Zr", "Zr", "Se", "Se", "Se", "Se", "Se", "Se", "Zr", "Zr", "Se", "Se", "Se", "Se", "Se", "Se", "Zr", "Zr", "Se", "Se", "Se", "Se", "Se", "Se", "Zr", "Zr", "Se", "Se", "Se", "Se", "Se", "Se", "Zr", "Zr", "Se", "Se", "Se", "Se", "Se", "Se", "Pt", "Pt", "Pt", "Pt", "Pt", "Pt", "Pt", "Pt", "Pt", "Pt", "Pt", "Pt", "Sn", "Sn", "Sn", "Sn", "Pt", "Pt", "Pt", "Pt", "Pt", "Pt", "Pt", "Pt", "Pt", "Pt", "Pt", "Pt", "Sn", "Sn", "Sn", "Sn", "Pt", "Pt", "Pt", "Pt", "Pt", "Pt", "Pt", "Pt", "Pt", "Pt", "Pt", "Pt", "Sn", "Sn", "Sn", "Sn", "Pt", "Pt", "Pt", "Pt", "Pt", "Pt", "Pt", "Pt", "Pt", "Pt", "Pt", "Pt", "Sn", "Sn", "Sn", "Sn"], "positions_A": [[-27.332, 3.622, 21.88], [-25.537, 6.513, 18.726], [-27.522, 5.138, 17.28], [-25.409, 4.82, 23.435], [-27.616, 7.845, 17.297], [-25.396, 7.911, 23.406], [-27.284, 6.372, 20.838], [-25.529, 9.164, 19.782], [-23.58, 3.667, 21.734], [-21.59, 6.502, 18.783], [-23.551, 5.206, 17.278], [-21.764, 4.814, 23.458], [-23.547, 7.926, 17.291], [-21.776, 7.905, 23.419], [-23.584, 6.424, 20.679], [-21.616, 9.161, 19.815], [-19.824, 3.62, 21.919], [-17.866, 6.271, 19.03], [-19.619, 5.138, 17.275], [-17.986, 4.756, 23.617], [-19.56, 7.839, 17.334], [-18.014, 7.849, 23.614], [-19.855, 6.365, 20.88], [-17.891, 9.007, 20.036], [-16.055, 3.541, 22.059], [-14.196, 6.074, 19.018], [-16.054, 4.688, 17.59], [-14.168, 4.704, 23.684], [-16.033, 7.365, 17.343], [-14.174, 7.8, 23.694], [-16.034, 6.244, 21.033], [-14.173, 8.894, 20.069], [-12.293, 3.528, 22.05], [-10.487, 6.261, 19.022], [-12.279, 4.691, 17.384], [-10.357, 4.739, 23.601], [-12.378, 7.411, 17.536], [-10.324, 7.831, 23.577], [-12.318, 6.212, 21.023], [-10.472, 9.008, 20.01], [-14.112, 2.829, 14.6], [-9.384, -0.095, 14.786], [-4.75, 2.593, 14.798], [-0.058, -0.091, 14.757], [-11.818, 4.287, 14.9], [-7.14, 1.376, 14.617], [-2.477, 4.093, 14.604], [-16.5, 1.547, 14.773], [-14.207, 0.085, 14.619], [-9.54, 2.65, 14.831], [-4.873, -0.088, 14.789], [-19.0, 2.646, 14.801], [-11.842, 1.475, 14.654], [-7.111, 4.021, 14.536], [-2.446, 1.31, 14.535], [-16.518, 4.204, 14.707], [-15.671, 5.448, 12.265], [-10.97, 2.724, 12.265], [-6.268, 5.448, 12.265], [-1.567, 2.724, 12.265], [-13.32, 1.362, 12.265], [-8.619, 4.086, 12.265], [-3.918, 1.362, 12.265], [-18.022, 4.086, 12.265], [-15.671, 2.724, 12.265], [-10.97, 0.0, 12.265], [-6.268, 2.724, 12.265], [-1.567, 0.0, 12.265], [-13.32, 4.086, 12.311], [-8.619, 1.362, 12.311], [-3.918, 4.086, 12.311], [-18.022, 1.362, 12.311], [-17.238, 2.724, 9.88], [-12.537, 0.0, 9.88], [-7.836, 2.724, 9.88], [-3.134, 0.0, 9.88], [-14.888, 4.086, 9.88], [-10.186, 1.362, 9.88], [-5.485, 4.086, 9.88], [-0.784, 1.362, 9.88], [-17.238, 0.0, 9.88], [-12.537, 2.724, 9.88], [-7.836, 0.0, 9.88], [-3.134, 2.724, 9.88], [-14.888, 1.362, 9.811], [-10.186, 4.086, 9.811], [-5.485, 1.362, 9.811], [-0.784, 4.086, 9.811], [0.0, 0.0, 7.523], [-14.104, 2.724, 7.523], [-9.403, 0.0, 7.523], [-4.701, 2.724, 7.523], [-16.455, 1.362, 7.523], [-11.753, 4.086, 7.523], [-7.052, 1.362, 7.523], [-2.351, 4.086, 7.523], [0.0, 2.724, 7.523], [-14.104, 0.0, 7.523], [-9.403, 2.724, 7.523], [-4.701, 0.0, 7.523], [-16.455, 4.086, 7.0], [-11.753, 1.362, 7.0], [-7.052, 4.086, 7.0], [-2.351, 1.362, 7.0]]}, "structure_after_dft": {"cell_A": [[0.0, 5.448, 0.0], [-18.805, 0.0, 0.0], [0.0, 0.0, 30.694]], "symbols": ["Zr", "Zr", "Se", "Se", "Se", "Se", "Se", "Se", "Zr", "Zr", "Se", "Se", "Se", "Se", "Se", "Se", "Zr", "Zr", "Se", "Se", "Se", "Se", "Se", "Se", "Zr", "Zr", "Se", "Se", "Se", "Se", "Se", "Se", "Zr", "Zr", "Se", "Se", "Se", "Se", "Se", "Se", "Pt", "Pt", "Pt", "Pt", "Pt", "Pt", "Pt", "Pt", "Pt", "Pt", "Pt", "Pt", "Sn", "Sn", "Sn", "Sn", "Pt", "Pt", "Pt", "Pt", "Pt", "Pt", "Pt", "Pt", "Pt", "Pt", "Pt", "Pt", "Sn", "Sn", "Sn", "Sn", "Pt", "Pt", "Pt", "Pt", "Pt", "Pt", "Pt", "Pt", "Pt", "Pt", "Pt", "Pt", "Sn", "Sn", "Sn", "Sn", "Pt", "Pt", "Pt", "Pt", "Pt", "Pt", "Pt", "Pt", "Pt", "Pt", "Pt", "Pt", "Sn", "Sn", "Sn", "Sn"], "positions_A": [[-27.346, 3.619, 21.761], [-25.522, 6.505, 18.617], [-27.539, 5.093, 17.265], [-25.459, 4.834, 23.326], [-27.637, 7.853, 17.248], [-25.431, 7.924, 23.334], [-27.304, 6.367, 20.741], [-25.52, 9.152, 19.703], [-23.599, 3.664, 21.673], [-21.579, 6.482, 18.777], [-23.506, 5.196, 17.263], [-21.787, 4.805, 23.412], [-23.507, 7.935, 17.289], [-21.819, 7.89, 23.379], [-23.618, 6.413, 20.641], [-21.629, 9.14, 19.804], [-19.848, 3.591, 21.894], [-17.901, 6.229, 18.996], [-19.701, 5.066, 17.316], [-17.978, 4.72, 23.57], [-19.576, 7.811, 17.341], [-18.037, 7.812, 23.584], [-19.864, 6.332, 20.892], [-17.926, 8.96, 20.016], [-16.079, 3.488, 22.003], [-14.235, 6.042, 18.977], [-16.116, 4.65, 17.619], [-14.177, 4.659, 23.604], [-16.044, 7.357, 17.389], [-14.174, 7.75, 23.624], [-16.064, 6.197, 21.011], [-14.201, 8.851, 20.021], [-12.311, 3.48, 21.968], [-10.52, 6.235, 18.947], [-12.354, 4.642, 17.334], [-10.382, 4.708, 23.504], [-12.425, 7.408, 17.532], [-10.313, 7.802, 23.466], [-12.335, 6.173, 20.971], [-10.507, 8.984, 19.92], [-14.129, 2.892, 14.641], [-9.399, -0.035, 14.763], [-4.738, 2.636, 14.796], [-0.051, 0.017, 14.75], [-11.799, 4.302, 14.869], [-7.105, 1.404, 14.692], [-2.434, 4.152, 14.642], [-16.469, 1.586, 14.79], [-14.179, 0.159, 14.656], [-9.508, 2.716, 14.805], [-4.822, -0.031, 14.793], [-18.92, 2.775, 14.778], [-11.83, 1.521, 14.78], [-7.09, 4.074, 14.595], [-2.396, 1.394, 14.62], [-16.503, 4.275, 14.851], [-15.671, 5.448, 12.3], [-10.97, 2.724, 12.3], [-6.268, 5.448, 12.3], [-1.567, 2.724, 12.3], [-13.32, 1.362, 12.3], [-8.619, 4.086, 12.3], [-3.918, 1.362, 12.3], [-18.022, 4.086, 12.3], [-15.671, 2.724, 12.3], [-10.97, 0.0, 12.3], [-6.268, 2.724, 12.3], [-1.567, 0.0, 12.3], [-13.32, 4.086, 12.354], [-8.619, 1.362, 12.354], [-3.918, 4.086, 12.354], [-18.022, 1.362, 12.354], [-17.238, 2.724, 9.935], [-12.537, 0.0, 9.935], [-7.836, 2.724, 9.935], [-3.134, 0.0, 9.935], [-14.888, 4.086, 9.935], [-10.186, 1.362, 9.935], [-5.485, 4.086, 9.935], [-0.784, 1.362, 9.935], [-17.238, 0.0, 9.935], [-12.537, 2.724, 9.935], [-7.836, 0.0, 9.935], [-3.134, 2.724, 9.935], [-14.888, 1.362, 9.8], [-10.186, 4.086, 9.8], [-5.485, 1.362, 9.8], [-0.784, 4.086, 9.8], [0.0, 0.0, 7.53], [-14.104, 2.724, 7.53], [-9.403, 0.0, 7.53], [-4.701, 2.724, 7.53], [-16.455, 1.362, 7.53], [-11.753, 4.086, 7.53], [-7.052, 1.362, 7.53], [-2.351, 4.086, 7.53], [0.0, 2.724, 7.53], [-14.104, 0.0, 7.53], [-9.403, 2.724, 7.53], [-4.701, 0.0, 7.53], [-16.455, 4.086, 7.16], [-11.753, 1.362, 7.16], [-7.052, 4.086, 7.16], [-2.351, 1.362, 7.16]]}}, {"contact_thickness": "5 planes", "contact_strains": [-0.0392, -0.0426], "area_A2": 102.46, "weight": 0.5, "values": {"electron_barrier_eV": 0.299, "hole_barrier_eV": 0.925, "work_function_of_slab_underside_eV": 5.02, "vacuum_level_change_on_adding_sheet_eV": -0.079, "rigid_work_of_separation_J_per_m2": 1.284, "spacing_between_outer_planes_A": 2.623}, "largest_force_eV_per_A": 0.024, "structure_from_learned_potential": {"cell_A": [[0.0, 5.448, 0.0], [-18.805, 0.0, 0.0], [0.0, 0.0, 33.12]], "symbols": ["Zr", "Zr", "Se", "Se", "Se", "Se", "Se", "Se", "Zr", "Zr", "Se", "Se", "Se", "Se", "Se", "Se", "Zr", "Zr", "Se", "Se", "Se", "Se", "Se", "Se", "Zr", "Zr", "Se", "Se", "Se", "Se", "Se", "Se", "Zr", "Zr", "Se", "Se", "Se", "Se", "Se", "Se", "Pt", "Pt", "Pt", "Pt", "Pt", "Pt", "Pt", "Pt", "Pt", "Pt", "Pt", "Pt", "Sn", "Sn", "Sn", "Sn", "Pt", "Pt", "Pt", "Pt", "Pt", "Pt", "Pt", "Pt", "Pt", "Pt", "Pt", "Pt", "Sn", "Sn", "Sn", "Sn", "Pt", "Pt", "Pt", "Pt", "Pt", "Pt", "Pt", "Pt", "Pt", "Pt", "Pt", "Pt", "Sn", "Sn", "Sn", "Sn", "Pt", "Pt", "Pt", "Pt", "Pt", "Pt", "Pt", "Pt", "Pt", "Pt", "Pt", "Pt", "Sn", "Sn", "Sn", "Sn", "Pt", "Pt", "Pt", "Pt", "Pt", "Pt", "Pt", "Pt", "Pt", "Pt", "Pt", "Pt", "Sn", "Sn", "Sn", "Sn"], "positions_A": [[-19.819, 3.612, 24.355], [-17.867, 6.266, 21.459], [-19.625, 5.128, 19.708], [-17.977, 4.738, 26.058], [-19.565, 7.826, 19.768], [-18.005, 7.832, 26.038], [-19.852, 6.357, 23.316], [-17.89, 9.0, 22.466], [-16.051, 3.531, 24.486], [-14.194, 6.073, 21.442], [-16.056, 4.691, 20.014], [-14.165, 4.687, 26.12], [-16.033, 7.368, 19.773], [-14.169, 7.782, 26.11], [-16.033, 6.237, 23.459], [-14.173, 8.89, 22.492], [-12.293, 3.522, 24.473], [-10.484, 6.261, 21.45], [-12.277, 4.692, 19.812], [-10.36, 4.733, 26.031], [-12.374, 7.409, 19.959], [-10.328, 7.826, 26.002], [-12.318, 6.208, 23.449], [-10.469, 9.006, 22.437], [-8.527, 3.622, 24.312], [-6.727, 6.51, 21.161], [-8.711, 5.138, 19.712], [-6.607, 4.829, 25.861], [-8.806, 7.844, 19.729], [-6.594, 7.92, 25.853], [-8.479, 6.372, 23.27], [-6.719, 9.161, 22.217], [-4.774, 3.665, 24.174], [-2.787, 6.496, 21.222], [-4.746, 5.201, 19.712], [-2.954, 4.809, 25.897], [-4.738, 7.92, 19.723], [-2.966, 7.9, 25.857], [-4.779, 6.422, 23.119], [-2.811, 9.156, 22.254], [-14.11, 2.821, 17.041], [-9.376, -0.096, 17.216], [-4.737, 2.588, 17.228], [-0.051, -0.098, 17.188], [-11.814, 4.285, 17.329], [-7.13, 1.379, 17.058], [-2.466, 4.096, 17.048], [-16.497, 1.545, 17.207], [-14.206, 0.082, 17.051], [-9.538, 2.649, 17.264], [-4.872, -0.094, 17.222], [-18.999, 2.639, 17.233], [-11.838, 1.472, 17.068], [-7.108, 4.021, 16.952], [-2.44, 1.307, 16.95], [-16.514, 4.2, 17.12], [-15.671, 5.448, 14.678], [-10.97, 2.724, 14.678], [-6.268, 5.448, 14.678], [-1.567, 2.724, 14.678], [-13.32, 1.362, 14.678], [-8.619, 4.086, 14.678], [-3.918, 1.362, 14.678], [-18.022, 4.086, 14.678], [-15.671, 2.724, 14.678], [-10.97, 0.0, 14.678], [-6.268, 2.724, 14.678], [-1.567, 0.0, 14.678], [-13.32, 4.086, 14.771], [-8.619, 1.362, 14.771], [-3.918, 4.086, 14.771], [-18.022, 1.362, 14.771], [-17.238, 2.724, 12.289], [-12.537, 0.0, 12.289], [-7.836, 2.724, 12.289], [-3.134, 0.0, 12.289], [-14.888, 4.086, 12.289], [-10.186, 1.362, 12.289], [-5.485, 4.086, 12.289], [-0.784, 1.362, 12.289], [-17.238, 0.0, 12.289], [-12.537, 2.724, 12.289], [-7.836, 0.0, 12.289], [-3.134, 2.724, 12.289], [-14.888, 1.362, 12.237], [-10.186, 4.086, 12.237], [-5.485, 1.362, 12.237], [-0.784, 4.086, 12.237], [0.0, 0.0, 9.882], [-14.104, 2.724, 9.882], [-9.403, 0.0, 9.882], [-4.701, 2.724, 9.882], [-16.455, 1.362, 9.882], [-11.753, 4.086, 9.882], [-7.052, 1.362, 9.882], [-2.351, 4.086, 9.882], [0.0, 2.724, 9.882], [-14.104, 0.0, 9.882], [-9.403, 2.724, 9.882], [-4.701, 0.0, 9.882], [-16.455, 4.086, 9.856], [-11.753, 1.362, 9.856], [-7.052, 4.086, 9.856], [-2.351, 1.362, 9.856], [-1.567, 2.724, 7.536], [-15.671, 0.0, 7.536], [-10.97, 2.724, 7.536], [-6.268, 0.0, 7.536], [-18.022, 4.086, 7.536], [-13.32, 1.362, 7.536], [-8.619, 4.086, 7.536], [-3.918, 1.362, 7.536], [-1.567, 5.448, 7.536], [-15.671, 2.724, 7.536], [-10.97, 5.448, 7.536], [-6.268, 2.724, 7.536], [-18.022, 1.362, 7.0], [-13.32, 4.086, 7.0], [-8.619, 1.362, 7.0], [-3.918, 4.086, 7.0]]}, "structure_after_dft": {"cell_A": [[0.0, 5.448, 0.0], [-18.805, 0.0, 0.0], [0.0, 0.0, 33.12]], "symbols": ["Zr", "Zr", "Se", "Se", "Se", "Se", "Se", "Se", "Zr", "Zr", "Se", "Se", "Se", "Se", "Se", "Se", "Zr", "Zr", "Se", "Se", "Se", "Se", "Se", "Se", "Zr", "Zr", "Se", "Se", "Se", "Se", "Se", "Se", "Zr", "Zr", "Se", "Se", "Se", "Se", "Se", "Se", "Pt", "Pt", "Pt", "Pt", "Pt", "Pt", "Pt", "Pt", "Pt", "Pt", "Pt", "Pt", "Sn", "Sn", "Sn", "Sn", "Pt", "Pt", "Pt", "Pt", "Pt", "Pt", "Pt", "Pt", "Pt", "Pt", "Pt", "Pt", "Sn", "Sn", "Sn", "Sn", "Pt", "Pt", "Pt", "Pt", "Pt", "Pt", "Pt", "Pt", "Pt", "Pt", "Pt", "Pt", "Sn", "Sn", "Sn", "Sn", "Pt", "Pt", "Pt", "Pt", "Pt", "Pt", "Pt", "Pt", "Pt", "Pt", "Pt", "Pt", "Sn", "Sn", "Sn", "Sn", "Pt", "Pt", "Pt", "Pt", "Pt", "Pt", "Pt", "Pt", "Pt", "Pt", "Pt", "Pt", "Sn", "Sn", "Sn", "Sn"], "positions_A": [[-19.863, 3.583, 24.322], [-17.923, 6.222, 21.42], [-19.716, 5.056, 19.739], [-17.99, 4.714, 25.993], [-19.596, 7.799, 19.77], [-18.049, 7.805, 26.01], [-19.879, 6.324, 23.322], [-17.944, 8.952, 22.442], [-16.093, 3.479, 24.426], [-14.252, 6.035, 21.399], [-16.132, 4.631, 20.048], [-14.19, 4.651, 26.025], [-16.061, 7.342, 19.814], [-14.186, 7.742, 26.043], [-16.077, 6.188, 23.433], [-14.215, 8.843, 22.442], [-12.324, 3.473, 24.388], [-10.532, 6.227, 21.368], [-12.364, 4.639, 19.753], [-10.394, 4.7, 25.923], [-12.437, 7.405, 19.954], [-10.326, 7.796, 25.885], [-12.346, 6.167, 23.39], [-10.519, 8.977, 22.338], [-8.554, 3.612, 24.179], [-6.729, 6.499, 21.036], [-8.744, 5.082, 19.685], [-6.669, 4.826, 25.747], [-8.844, 7.845, 19.662], [-6.641, 7.917, 25.755], [-8.51, 6.36, 23.159], [-6.728, 9.145, 22.122], [-4.807, 3.657, 24.095], [-2.783, 6.473, 21.203], [-4.713, 5.189, 19.681], [-2.998, 4.796, 25.838], [-4.714, 7.928, 19.709], [-3.03, 7.882, 25.804], [-4.828, 6.405, 23.062], [-2.836, 9.132, 22.229], [-14.13, 2.884, 17.055], [-9.394, -0.042, 17.175], [-4.73, 2.632, 17.212], [-0.042, 0.009, 17.159], [-11.802, 4.305, 17.288], [-7.105, 1.412, 17.112], [-2.433, 4.161, 17.06], [-16.475, 1.587, 17.201], [-14.189, 0.151, 17.066], [-9.518, 2.708, 17.216], [-4.828, -0.034, 17.209], [-18.926, 2.767, 17.192], [-11.839, 1.518, 17.214], [-7.091, 4.073, 17.02], [-2.391, 1.394, 17.049], [-16.504, 4.271, 17.305], [-15.671, 5.448, 14.713], [-10.97, 2.724, 14.713], [-6.268, 5.448, 14.713], [-1.567, 2.724, 14.713], [-13.32, 1.362, 14.713], [-8.619, 4.086, 14.713], [-3.918, 1.362, 14.713], [-18.022, 4.086, 14.713], [-15.671, 2.724, 14.713], [-10.97, 0.0, 14.713], [-6.268, 2.724, 14.713], [-1.567, 0.0, 14.713], [-13.32, 4.086, 14.777], [-8.619, 1.362, 14.777], [-3.918, 4.086, 14.777], [-18.022, 1.362, 14.777], [-17.238, 2.724, 12.322], [-12.537, 0.0, 12.322], [-7.836, 2.724, 12.322], [-3.134, 0.0, 12.322], [-14.888, 4.086, 12.322], [-10.186, 1.362, 12.322], [-5.485, 4.086, 12.322], [-0.784, 1.362, 12.322], [-17.238, 0.0, 12.322], [-12.537, 2.724, 12.322], [-7.836, 0.0, 12.322], [-3.134, 2.724, 12.322], [-14.888, 1.362, 12.278], [-10.186, 4.086, 12.278], [-5.485, 1.362, 12.278], [-0.784, 4.086, 12.278], [0.0, 0.0, 9.927], [-14.104, 2.724, 9.927], [-9.403, 0.0, 9.927], [-4.701, 2.724, 9.927], [-16.455, 1.362, 9.927], [-11.753, 4.086, 9.927], [-7.052, 1.362, 9.927], [-2.351, 4.086, 9.927], [0.0, 2.724, 9.927], [-14.104, 0.0, 9.927], [-9.403, 2.724, 9.927], [-4.701, 0.0, 9.927], [-16.455, 4.086, 9.82], [-11.753, 1.362, 9.82], [-7.052, 4.086, 9.82], [-2.351, 1.362, 9.82], [-1.567, 2.724, 7.535], [-15.671, 0.0, 7.535], [-10.97, 2.724, 7.535], [-6.268, 0.0, 7.535], [-18.022, 4.086, 7.535], [-13.32, 1.362, 7.535], [-8.619, 4.086, 7.535], [-3.918, 1.362, 7.535], [-1.567, 5.448, 7.535], [-15.671, 2.724, 7.535], [-10.97, 5.448, 7.535], [-6.268, 2.724, 7.535], [-18.022, 1.362, 7.145], [-13.32, 4.086, 7.145], [-8.619, 1.362, 7.145], [-3.918, 4.086, 7.145]]}}], "notes_on_the_results": {"notes": ["in the slab's own method the sheet's conduction edge lies at +0.04 eV from the Fermi level, so with 0.1 eV of smearing electrons enter that band and hold the Fermi level there; the electron barrier uses HSE06's edge with its spin–orbit shift, which lies at +0.26 eV from that one", "a bond in the sheet has changed by over 10%, so the barriers only say where the free sheet's edges would lie"]}, "run_times": ["starting structure from the learned potential PET-MAD, 2 runs (104 to 120 atoms): 75 to 87 s each on 16 vCPUs (Intel Xeon).", "r²SCAN+rVV10 relaxation in our DFT code, 2 runs (104 to 120 atoms): 3,332 to 4,825 s each on 60 vCPUs (AMD EPYC, Intel Xeon).", "r²SCAN+rVV10 single point in our DFT code, 2 runs (104 to 120 atoms): 169 to 343 s each on 60 vCPUs (AMD EPYC, Intel Xeon).", "r²SCAN+rVV10 single points on the whole and its two parts in our DFT code, 2 runs (104 to 120 atoms): 724 to 1,460 s each on 60 vCPUs (AMD EPYC, Intel Xeon)."]}